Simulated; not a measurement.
{"formula": "NiPd6Al", "space_group": "Cmmm", "property": "orbital make-up of the electronic states", "method": {"name": "r²SCAN, with Löwdin's projections of the states", "program": "our DFT code", "known_error": "In our tests on 61 crystals, our DFT code and VASP agreed within 0.05 eV on a centre and 1 point on a share nine times in ten, but another choice of orbitals often changes a share by 10 to 60% of itself, and typically moves a centre by 0.1 eV, or by 0.3 for an early metal's d and 0.7 for a metal's p."}, "notes": ["Our DFT code projects the states on free atoms' orbitals, made orthogonal by Löwdin's method, and our own script averages over energy, so counts and shares are approximate.", "A shell's centre is the mean energy of the middle 80% of its filled states, over all its element's atoms, and its marks are the means around their 10% and 90% points. Its count includes its share of the bonds, so a formally empty shell has one too.", "Energies are from the Fermi level, and states are counted down to −12 eV, or −17 for Al 3p. A shell may have gaps between its marks, so its centre is a mean and needn't be a level. Weight in a distant band can pull a mark far out, and the centre too.", "Densities of states are of both spins, and are converged to about 5%, except beside narrow peaks and in dips. Those at the Fermi level are averaged over about 0.1 eV, so beside a steep edge they take in its tail.", "The rest of the states lies in shells that aren't named, such as most elements' outer s, or in no orbital, as between the atoms. Most metals' empty p shells aren't projected on, so their neighbours' counts and shares take in part of that weight.", "The remaining notes are on the crystal's structure and ground state.", "r²SCAN can give a metal moments that are too large, or that the real one lacks, and can choose the wrong order."], "values": {"filled_shells": {"Ni 3d": {"electrons_per_atom": 8.6, "centre_eV": -2.32, "lower_mark_eV": -4.3, "upper_mark_eV": -0.7}, "Pd 4d": {"electrons_per_atom": 9.3, "centre_eV": -2.73, "lower_mark_eV": -4.7, "upper_mark_eV": -0.7}, "Al 3p": {"electrons_per_atom": 2.0, "centre_eV": -3.83, "lower_mark_eV": -5.6, "upper_mark_eV": -1.1}}, "states_at_the_fermi_level_per_eV_per_atom": 0.6, "mean_states_per_eV_per_atom_in_ranges_from_the_fermi_level": {"−1.5 to 0 eV": 1.4, "−0.3 to 0 eV": 1.1, "0 to 0.3 eV": 0.55, "0 to 1.5 eV": 0.4}, "shares_at_the_fermi_level_percent": {"Pd 4d": 68, "Ni 3d": 14, "Al 3p": 4, "the rest": 14}, "states_at_the_fermi_level_per_eV_per_atom_of_its_element": {"Ni 3d": 0.67, "Pd 4d": 0.55, "Al 3p": 0.18}}, "structure": {"cell": {"a": 7.391, "b": 7.785, "c": 3.999}, "sites": [["Ni", "2a", 0, 0, 0], ["Pd", "4e", 0.25, 0.25, 0], ["Pd", "4h", 0.2946, 0, 0.5], ["Pd", "4j", 0, 0.208, 0.5], ["Al", "2b", 0.5, 0, 0]], "relaxed_in": "r²SCAN", "starting_structure": "a calculated one from the Alexandria database"}, "ground_state": {"method": "r²SCAN", "program": "our DFT code", "energy_above_hull_meV_per_atom": 54, "magnetic_order": "antiferromagnetic"}, "notes_on_the_results": {"notes": ["Within 1.5 eV of the Fermi level the density of states, per eV and atom and averaged over about 0.1 eV, is highest (1.99) at the lower end of that range. Within 1.5 eV of the Fermi level it is lowest (0.21) at +1.35 eV."]}, "run_times": {"this_property": ["Our DFT code, r²SCAN single point with density of states, with its SCF unconverged (16 atoms, 252 k-points, 1,224-point k-mesh for the density of states, spin-polarised): 3.4 min on 16 vCPUs (AMD EPYC).", "Our DFT code, r²SCAN single point with density of states (16 atoms, 252 k-points, 1,224-point k-mesh for the density of states, spin-polarised): 4.6 min on 32 vCPUs (AMD EPYC).", "Together these used 3.4 vCPU-hours."]}}